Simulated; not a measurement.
{"formula": "Li2Hg8In3", "space_group": "Cmmm", "property": "core-level shift in X-ray photoemission", "of": {"line": "In 3d", "reference": "indium, in space group 139"}, "method": {"name": "r²SCAN without spin–orbit coupling, with a core electron lifted to the Fermi level on one atom in a supercell of 26 atoms, and the valence electrons relaxed (ΔSCF). Our own script subtracts the reference crystal's result", "program": "VASP 6.6.1", "known_error": "In our tests on 43 lines of metals it missed the measured shifts by 0.3 eV on average, and Pd's and Pt's in intermetallics were about 0.6 too high."}, "notes": ["The sites of In are numbered as the structure lists them, and a value without a site is the mean over its atoms.", "A positive shift is a higher binding energy than the reference's. The initial-state part is from the level's depth in the ground state, and the screening part is positive where the hole is screened less well than in the reference. Satellites, vibrations and surfaces are left out.", "The level's depth is from the crystal's own cell, and the screening part from two runs of the supercell with the same settings, with the hole and without. There the hole's atom is a species of its own, and the others may have softer PAW files.", "The reference was calculated at its measured structure."], "values": {"binding_energy_from_the_fermi_level_eV": 443.98, "binding_energy_shift_eV": 0.08, "initial_state_part_eV": 0.07, "screening_part_eV": 0.01, "binding_energy_from_the_fermi_level_by_site_eV": {"In1": 443.96, "In2": 443.99}, "binding_energy_shift_by_site_eV": {"In1": 0.06, "In2": 0.09}, "initial_state_part_by_site_eV": {"In1": 0.05, "In2": 0.08}, "screening_part_by_site_eV": {"In1": 0.01, "In2": 0.01}, "counted_from": "the Fermi level", "reference_counted_from": "the Fermi level"}, "structure": {"cell": {"a": 9.43, "b": 14.063, "c": 4.797}, "sites": [["Li", "4i", 0, 0.228, 0], ["Hg", "4j", 0, 0.1315, 0.5], ["Hg", "4j", 0, 0.3407, 0.5], ["Hg", "8p", 0.2227, 0.3592, 0], ["In", "2a", 0, 0, 0], ["In", "4h", 0.2863, 0, 0.5]], "relaxed_in": "r²SCAN", "starting_structure": "a calculated one from the Alexandria database"}, "ground_state": {"method": "r²SCAN", "program": "our DFT code", "energy_above_hull_meV_per_atom": 43, "magnetic_order": "none"}, "run_times": {"this_property": ["VASP, r²SCAN ground state with its core levels, 2 runs: 42 s (1 atom, 20×20×20 k-mesh) and 8.3 min (13 atoms, 288 k-points) on 16 vCPUs (AMD EPYC).", "VASP, r²SCAN ΔSCF core-level binding energy from a ground state and a core-hole run, 3 runs: from 4.6 min (26 atoms, 48 k-points) to 4.8 min (27 atoms, 75 k-points) on 16 vCPUs (AMD EPYC), summing to 14 min.", "Together these used 6.2 vCPU-hours.", "Its runs, timed or not, include those on its reference."]}}